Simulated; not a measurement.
{"formula": "Nb2O5", "space_group": "C2/c", "property": "point defect", "of": {"defect": "F on O's site", "site": ["O", "8f", 0.1099, 0.4453, 0.9733]}, "method": {"name": "DD-RSH-CAM supercell at one k-point, with the atoms relaxed from where r²SCAN left them after a search in PBEsol, and corrected for its size, with r²SCAN's changes of energy in a larger supercell of 168 atoms", "program": "VASP 6.6.1, with our DFT code for the band gap and the permittivities, and pydefect 0.10.1 for the correction", "known_error": "Seventeen donors' levels were 0.19 eV from measured ones on average, but the six deeper than 0.1 eV were 0.4 off and the worst 1.7; those tests had no larger supercell and no relaxation in the hybrid."}, "notes": ["Only the nearest neighbours are listed, so longer bonds may be left out. An element's sites are numbered in the order in which the structure lists them.", "The remaining notes are on the crystal's structure and ground state.", "In a wide-gap oxide of Ti, V, Nb, Ta, Mo or W, the gap in r²SCAN is typically 0 to 15% below the measured edge of absorption, by our tests."], "structure": {"cell": {"a": 12.795, "b": 4.893, "c": 5.579, "beta": 104.56}, "sites": [["Nb", "8f", 0.1403, 0.2423, 0.251], ["O", "4e", 0, 0.1058, 0.25], ["O", "8f", 0.1099, 0.4453, 0.9733], ["O", "8f", 0.2055, 0.07, 0.6281]], "relaxed_in": "r²SCAN", "starting_structure": "a measured one from the Crystallography Open Database"}, "values": {"host_band_gap_eV": 4.9, "stable_charges": [1, 0], "further_charges_may_be_stable": true, "transition_levels": [{"charges": "+1/0", "above_valence_band_eV": 4.09, "below_conduction_band_eV": 0.81}], "capture_of_a_carrier": {"charge_before": 0, "captures": "hole", "zero_phonon_line_eV": 4.09, "relaxation_energy_eV": 0.95, "mean_phonon_energy_meV": 93, "huang_rhys_factor": 10.2, "classical_barrier_to_nonradiative_capture_eV": 2.61, "emission_peak_if_radiative_eV": 3.14, "emission_width_at_300_K_eV": 0.72}}, "ground_state": {"method": "r²SCAN", "program": "our DFT code", "energy_above_hull_meV_per_atom": 0, "magnetic_order": "none"}, "notes_on_the_results": {"notes": ["Charges from +1 to −1 were calculated, in a supercell of 70 atoms whose images lie 9.7 Å apart. There, at one mean-value k-point, away from Γ, VASP relaxed 25 defect structures with PBEsol, and then, with r²SCAN, the best at each charge that the defect held. A relaxation stops, often at its first step in the second functional, once it is predicted to gain under 4 meV more in the first or 8 meV in the second, and that gain is counted. One that runs out of steps may have up to 50 meV left. The size correction (after Kumagai and Oba) uses a static permittivity of 17 to 58 by axis. Each of three sites of O had its own search through the charges. The numbers here are for the site O2, on which the defect costs least in r²SCAN, to within 0.05 eV, at a charge of 0.", "VASP then relaxed the perfect cell and three of the defect's structures in DD-RSH-CAM, on the same lattice. The perfect cell's atoms moved by up to 0.09 Å, which gained 0.52 eV, and the defect's structures were given the same moves beforehand. The valence-band top is the perfect cell's highest level, moved by r²SCAN's step from its k-point to the true top. The gap of 4.90 eV is DD-RSH-CAM's by our DFT code on r²SCAN's structure, plus the 0.04 eV by which relaxing widened it at the cell's k-point. DD-RSH-CAM's share of exact exchange falls from 100% at short range to 18% at long range, which is the inverse of the crystal's electronic permittivity, and is half way between at 0.3 Å. Where a band edge is made of d levels whose shell isn't full, DD-RSH-CAM's gap can be far too wide: by 1 to 3 eV in the monoxides from MnO to NiO (Liu et al., 2020, J. Phys.: Condens. Matter 32, 015502). In our tests it is 0.7 eV too wide in TiO₂, whose shell is empty, and in LiCoO₂, whose cobalt has no moment, it is 6.5 eV where HSE06 gives 4.2.", "With r²SCAN, VASP also relaxed the states that are stable or nearly so in a larger supercell, of 168 atoms whose images lie 12.8 Å apart, and corrected them likewise. That changed their energies by 0.00 eV at +1 and −0.04 eV at 0. DD-RSH-CAM wasn't run in that cell, and its energies at those charges are given the same changes.", "As the Fermi level rises through the gap, the defect's charge goes from +1 to 0. (+1/0) lies 4.09 eV above the valence-band top and 0.81 eV below the conduction-band bottom. No negative state was found to be stable in the gap (but no starting structure put a second electron into the first one's distortion).", "Counting from the valence-band top, the study from r²SCAN's energies, in HSE06's gap of 4.1 eV, has (+1/0) at 3.61 eV. That puts (+1/0) 0.46 eV below HSE06's conduction-band bottom. That study's energy at a charge of 0 isn't plain r²SCAN's, whose self-interaction tends to spread a carrier. The trapped electron's energy is taken from its orbital, as calculated in the same structure without that carrier.", "At a charge of +1, it has 2 Nb at 2.00 to 2.18 Å, where O had 2 Nb at 1.78 to 2.06 Å. At a charge of 0, with one unpaired electron and 75% of the atoms' spin on one Nb, it has 2 Nb at 2.06 to 2.12 Å, where O had 2 Nb at 1.78 to 2.06 Å.", "The defect's own relaxation in DD-RSH-CAM gained 0.01 eV at +1 and 0.05 eV at 0. With self-interaction taken out, the study in r²SCAN traps an electron 0.46 eV from the conduction-band bottom, at a charge of 0. Methods can differ by half an eV or more on such a carrier, even on one structure.", "At a charge of 0 the defect can capture a hole from the valence-band top, which frees 4.09 eV. The atoms then move, by 1.3 amu^½ Å in mass-weighted distance, and give 0.95 eV to phonons, so the emission peaks at 3.14 eV. Of that relaxation, 0.30 eV is the correction for the cell's size, mostly for the ions' polarisation beyond it. The motion and its forces are only those within the cell. By the forces that set off that motion, the phonons' mean energy is 93 meV, and so the Huang–Rhys factor is 10. That makes the band 0.70 eV wide at half its height in the cold, and 0.72 eV at 300 K. The two states' parabolas cross 2.6 eV up, which is the classical barrier to capture without light. Any error in DD-RSH-CAM's gap passes into these energies. Stiff modes rule the phonons' mean energy, so the Huang–Rhys factor is a lower bound. This hybrid's light wasn't checked against measurement.", "The levels on the other sites are only for information, and are from r²SCAN's energies in the first supercell, counted from HSE06's valence-band top. On O3 it costs 0.14 eV more in mid-gap, and has (+1/0) shallow, about 0.017 eV from the conduction-band bottom by a hydrogen-like model. On O1 it costs 0.20 eV more in mid-gap, and has (+1/0) at 3.76 eV."]}, "run_times": {"this_property": ["Our DFT code, r²SCAN DFPT permittivity and Born charges with their ground state (14 atoms, 60 k-points, 60-point k-mesh for the density and further k-points of its own for the field's response): 11 s on 16 vCPUs (AMD EPYC).", "Our DFT code, RPA@r²SCAN dielectric matrix at one q-point with its ground state (14 atoms, 6 k-points, 705 empty bands, 150 eV screening cutoff): 11 s on 16 vCPUs (AMD EPYC).", "Our DFT code, DD-RSH-CAM single point (14 atoms, 36 k-points): 30 s on 16 vCPUs (AMD EPYC).", "Our DFT code, DD-RSH-CAM's screened stand-in single point with band energies (14 atoms, 36 k-points, bands at 7 k-points): 64 s on 16 vCPUs (AMD EPYC).", "Our DFT code, r²SCAN single point (14 atoms, 60 k-points): 4 s on 4 vCPUs (AMD EPYC).", "Our DFT code, HSE06 single point with band energies (14 atoms, 36 k-points, bands at 7 k-points): 54 s on 16 vCPUs (AMD EPYC).", "Our DFT code, r²SCAN single point with band energies (14 atoms, 120 k-points, bands at 4 k-points): 5 s on 4 vCPUs (AMD EPYC).", "Our DFT code, r²SCAN DFPT Γ-point phonons, permittivity and Born charges with their ground state (14 atoms, 60 k-points, 60-point k-mesh for the density and further k-points of its own for the field's response): 16 s on 16 vCPUs (AMD EPYC).", "pydefect, finite-size charge corrections, 38 runs: 2 to 4 s each on 4 vCPUs, summing to 97 s.", "Its runs, timed or not, include those on the perfect crystal, and the semilocal search for the defect's structures."]}}